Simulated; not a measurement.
{"formula": "Sr2MnZrS5", "space_group": "Cmc2_1", "property": "surface energy and band edges", "of": {"face": "(0 1 1)", "terminations": ["S, with SrS at 0.50 Å beneath it as cut", "Mn, with SrS at 0.74 Å beneath it as cut"]}, "method": {"name": "r²SCAN on a slab", "program": "dft"}, "notes": ["The cut breaks 12.0 Sr–S (3.01 to 3.44 Å) and 1.2 Mn–S (2.32 Å) bonds per nm², besides 2.4 Sr–S (3.65 Å) contacts, for the two new faces together.", "The slab's two sides differ, so its energy and stress are their means, and any pair of numbers is in the order of the terminations.", "The slab is bare and stoichiometric. A learned potential (PET-OMat) chose its cut.", "The remaining notes are on the crystal's structure and ground state.", "r²SCAN can choose the wrong magnetic order, or give one to a crystal that really has none."], "caution": "Some of these results are doubtful; see the notes after them.", "values": {"mean_surface_energy_J_per_m2": null, "ionisation_energy_eV": null, "electron_affinity_eV": null}, "structure": {"cell": {"a": 3.927, "b": 17.093, "c": 12.513}, "sites": [["Sr", "4a", 0, 0.102, 0], ["Sr", "4a", 0, 0.127, 0.3634], ["Mn", "4a", 0, 0.4418, 0.2301], ["Zr", "4a", 0, 0.2127, 0.6528], ["S", "4a", 0, 0.062, 0.6238], ["S", "4a", 0, 0.2803, 0.014], ["S", "4a", 0, 0.3033, 0.2914], ["S", "4a", 0, 0.3581, 0.6743], ["S", "4a", 0, 0.501, 0.3972]], "relaxed_in": "r²SCAN", "starting_structure": "a calculated one from the Alexandria database", "slab": {"atoms": 144, "thickness_A": 20.2, "surface_cell": {"a": 7.86, "b": 21.54, "gamma": 100.5}}}, "ground_state": {"method": "r²SCAN", "program": "dft", "energy_above_hull_meV_per_atom": 19, "magnetic_order": "antiferromagnetic"}, "notes_on_the_results": {"notes": ["As cut, the slab has an electric field inside, from a polar cut or from charge that passes between its sides, and it wasn't relaxed. Another termination of this face needn't have one. Such a field tilts a slab's levels, and makes its energy depend on its thickness. So its figures are unreliable, and none is given as a value.", "The remaining notes are on the crystal's structure and ground state.", "Without a U, the gap in r²SCAN of a compound with moments on an open d shell can be several times too narrow."], "on_the_method": {"known_error": "None applies, since it gives no value."}}, "run_times": {"this_property": ["The learned potential PET-OMat, first guess at the structure, which DFT may not use (36 atoms): 10 s on 4 vCPUs (AMD EPYC).", "The learned potential PET-OMat, screening and relaxations of candidate slabs, 7 runs: from 11 s (at most 96 atoms) to 4.6 min (at most 200 atoms, 7 faces) on 16 vCPUs, summing to 16 min.", "r²SCAN relaxation in a fixed cell, 6 runs (spin-polarised, cell with vacuum): from 59 s (72 atoms, 6 k-points, 5 steps) to 11 min (108 atoms, 6 k-points, 6 steps) on 16 vCPUs, summing to 23 min.", "r²SCAN single point, 23 runs (spin-polarised): from 17 s (36 atoms, 18 k-points) to 9.7 min (72 atoms, 49 k-points, cell with vacuum) on 16 vCPUs, summing to 64 min.", "r²SCAN single point, 4 runs (spin-polarised, cell with vacuum): from 7.2 min (108 atoms, 28 k-points) to 24 min (144 atoms, 21 k-points) on 32 vCPUs (Intel Xeon), summing to 54 min.", "r²SCAN single point with band energies, 4 runs (spin-polarised): from 12 s (36 atoms, 8 k-points, bands at 1 k-point) to 8.6 min (108 atoms, 9 k-points, bands at 14 k-points, cell with vacuum) on 16 vCPUs (AMD EPYC), summing to 22 min.", "HSE06 single point (36 atoms, 8 k-points, spin-polarised): 68 s on 32 vCPUs (Intel Xeon).", "HSE06 single point, 2 runs (72 atoms, spin-polarised, cell with vacuum): 11 min (6 k-points) and 16 min (4 k-points) on 16 vCPUs.", "Together these used 70 vCPU-hours.", "These runs were for 9 cuts of its faces together."]}}